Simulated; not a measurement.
{"material": "amorphous Si₆₈Nb₂₇La₅ oxide", "family": "optical oxide films and glasses", "design": {"base": "Si", "second": "Nb", "second_percent": 27, "third": "La", "third_percent": 5, "fourth": null, "fourth_percent": 0}, "nominal_atomic_percent": {"La": 1.61, "Nb": 8.68, "O": 67.85, "Si": 21.86}, "method": "One cell of this glass, which learned potentials quenched from the melt and DFT then relaxed. One cell's values scatter about the glass's. Springs kept the hot anions from pairing. So fast a quench leaves more disorder than a real glass has, and the composition may really crystallise or unmix. VASP then calculated the cells in r²SCAN+rVV10 at one k-point, without spin. A cell counts as relaxed if no force is over 0.15 eV/Å. A learned potential proposes how the ions follow a strain or a field, and directions in which it slides are pinned. That can leave one cell's modulus a fifth too high. The moduli are Voigt's averages, an upper bound. Neighbours are counted within 1.32 times the cation's usual distance to its three nearest anions, and their means are over the cations. The mean bond length averages each kind of bond's median. The formation energy is from the elements' crystals and molecules, whose runs had their own cutoff and k-meshes, with no correction. The electrons' responses are plain r²SCAN's. The spectrum is of independent electrons on a finer mesh, with the empty bands raised by HSE06's shift. Tauc's line is fitted where α is 30,000 to 200,000 per cm, and no gap is given where it ends well below the cells' lowest transitions. The index is at 633 nm, from ε∞ in a finite field, with that spectrum's dispersion.", "check_against_measurements": {"summary": "Against measurements on dense films and bulk glasses of oxides and oxynitrides, this method's mean error, and its root-mean-square error in a change, were: density 1% low and 5% (45 cases); Young's modulus 18% low and 21% (29 cases); index 1% high and 3% (34 cases); dielectric constant κ 3% low and 37% (76 cases); Tauc gap 13% low and 23% (31 cases, and 1 with no value). Over amorphous materials of all sorts, they were 1% high and 2% for 50 bond lengths, and 1% high and 13% for 53 coordination numbers. No formation energy or thermal conductivity was compared.", "properties": {"density": {"bar": "met", "least_change_taken_as_resolved": "12%"}, "Young's modulus": {"bar": "missed, with an error in a change of 21% (23% among films), against a bar of 11% and 64% for predicting no change", "least_change_taken_as_resolved": "26%"}, "refractive index": {"bar": "missed, with an error in a change of 4.1% among films, against a bar of 3.5% and 19% for predicting no change", "least_change_taken_as_resolved": "7%"}, "dielectric constant κ": {"bar": "missed, with an error in a change of 37% (45% among films), against a bar of 15% and 90% for predicting no change", "least_change_taken_as_resolved": "57%"}, "Tauc gap": {"bar": "missed, with an error in a change of 23%, against a bar of 9% and 39% for predicting no change", "least_change_taken_as_resolved": "26%"}, "mean bond length": {"bar": "missed, with an error in a change of 2.7% among films, against a bar of 2% and 22% for predicting no change", "least_change_taken_as_resolved": "4%"}, "mean coordination number": {"bar": "missed, with an error in a change of 13% (15% among films), against a bar of 10% and 69% for predicting no change", "least_change_taken_as_resolved": "17%"}}}, "atoms_in_the_cell": {"La": 1, "Nb": 9, "O": 66, "Si": 21}, "density_g_per_cm3": 2.782, "youngs_modulus_gpa": 48.813, "mean_coordination": 4.355, "mean_bond_length_angstrom": 1.763, "formation_energy_ev_per_atom": -2.928, "bulk_modulus_gpa": 33.218, "shear_modulus_gpa": 19.446, "failures": [], "structure_from_the_learned_potential": {"cubic_cell_side_angstrom": 11.614, "positions_angstrom": {"La": [[4.886, 1.874, 7.972]], "Nb": [[10.052, 4.816, 1.08], [1.419, 1.854, 4.738], [3.873, 4.497, 10.173], [8.394, 1.45, 6.614], [0.156, 10.539, 11.43], [2.997, 7.375, 8.174], [8.705, 9.316, 6.312], [4.281, 8.483, 3.449], [9.643, 0.787, 3.284]], "O": [[2.152, 3.863, 10.863], [3.081, 9.751, 2.785], [9.289, 1.503, 1.577], [6.175, 0.284, 10.243], [2.918, 7.275, 4.105], [7.352, 1.337, 8.287], [3.5, 0.087, 8.593], [10.216, 7.96, 2.938], [6.055, 5.01, 2.022], [8.402, 3.353, 6.512], [8.722, 11.169, 6.191], [4.542, 8.45, 7.846], [1.921, 7.391, 6.579], [9.829, 10.531, 3.237], [6.654, 2.973, 3.652], [10.804, 4.038, 7.208], [5.056, 0.737, 3.632], [6.703, 6.931, 0.278], [4.892, 8.603, 5.244], [1.584, 10.476, 10.259], [4.441, 5.608, 0.03], [0.618, 6.11, 4.643], [8.652, 4.478, 1.973], [6.22, 9.474, 11.401], [10.908, 0.611, 11.361], [2.214, 1.274, 10.566], [9.025, 1.7, 4.758], [3.121, 2.548, 5.159], [2.974, 3.078, 8.702], [1.163, 11.027, 1.445], [10.293, 3.267, 11.538], [2.783, 5.131, 5.77], [8.028, 7.934, 5.106], [6.518, 1.361, 5.819], [5.237, 3.38, 9.943], [6.832, 9.4, 6.916], [10.564, 9.761, 10.13], [8.24, 8.289, 10.186], [2.064, 7.957, 9.473], [2.03, 0.24, 3.917], [10.165, 4.46, 4.722], [7.359, 0.378, 3.364], [9.977, 6.665, 0.57], [10.035, 1.541, 7.638], [4.616, 4.52, 4.097], [7.078, 5.496, 4.432], [5.853, 0.032, 1.176], [8.361, 10.786, 9.348], [9.42, 8.812, 7.955], [8.528, 1.49, 10.663], [8.792, 5.862, 6.467], [11.17, 9.038, 0.854], [0.668, 1.886, 6.455], [5.755, 9.742, 3.017], [4.821, 7.313, 2.088], [4.917, 3.686, 6.628], [3.752, 5.748, 8.768], [0.97, 3.545, 4.091], [11.381, 4.96, 2.396], [11.358, 1.28, 3.613], [8.473, 8.763, 1.086], [3.954, 10.888, 11.11], [0.405, 2.576, 9.072], [6.259, 6.819, 6.606], [0.651, 9.605, 3.635], [10.37, 9.1, 5.353]], "Si": [[7.379, 8.358, 11.561], [5.647, 8.343, 6.666], [3.908, 4.0, 5.465], [5.503, 6.202, 1.096], [5.529, 10.933, 11.381], [9.772, 1.735, 0.038], [6.393, 1.5, 4.224], [11.562, 4.801, 3.991], [7.663, 0.567, 9.677], [9.946, 8.1, 1.335], [9.169, 9.392, 9.451], [1.862, 2.648, 9.79], [7.528, 6.48, 5.629], [5.953, 11.29, 2.732], [2.876, 11.482, 10.029], [1.696, 10.605, 2.909], [10.707, 9.248, 3.8], [6.139, 4.508, 3.552], [9.551, 4.455, 6.229], [11.307, 2.538, 7.631], [2.077, 6.49, 5.238]]}}, "structure_relaxed_by_dft": {"cubic_cell_side_angstrom": 11.609, "positions_angstrom": {"La": [[4.888, 1.854, 7.946]], "Nb": [[10.052, 4.821, 1.075], [1.437, 1.852, 4.738], [3.882, 4.483, 10.147], [8.394, 1.453, 6.605], [0.155, 10.538, 11.422], [3.002, 7.38, 8.185], [8.707, 9.315, 6.3], [4.283, 8.467, 3.455], [9.634, 0.784, 3.293]], "O": [[2.153, 3.867, 10.848], [3.092, 9.744, 2.787], [9.284, 1.496, 1.587], [6.159, 0.286, 10.238], [2.913, 7.285, 4.124], [7.346, 1.348, 8.283], [3.489, 0.087, 8.592], [10.208, 7.942, 2.931], [6.062, 4.989, 2.009], [8.396, 3.357, 6.507], [8.728, 11.17, 6.163], [4.545, 8.46, 7.856], [1.902, 7.391, 6.605], [9.828, 10.52, 3.246], [6.649, 2.968, 3.652], [10.805, 4.034, 7.19], [5.056, 0.723, 3.63], [6.701, 6.932, 0.288], [4.896, 8.609, 5.245], [1.575, 10.459, 10.236], [4.449, 5.596, 0.009], [0.611, 6.109, 4.648], [8.668, 4.476, 1.999], [6.2, 9.471, 11.401], [10.896, 0.614, 11.354], [2.207, 1.274, 10.567], [8.995, 1.72, 4.754], [3.134, 2.553, 5.164], [2.969, 3.066, 8.683], [1.18, 11.022, 1.433], [10.289, 3.266, 11.532], [2.785, 5.136, 5.773], [8.02, 7.939, 5.086], [6.509, 1.343, 5.819], [5.239, 3.357, 9.922], [6.837, 9.413, 6.917], [10.548, 9.756, 10.132], [8.215, 8.298, 10.175], [2.103, 7.951, 9.52], [2.032, 0.232, 3.918], [10.155, 4.459, 4.705], [7.363, 0.37, 3.363], [9.956, 6.667, 0.554], [10.026, 1.535, 7.637], [4.619, 4.527, 4.098], [7.076, 5.5, 4.423], [5.851, 0.035, 1.179], [8.351, 10.793, 9.342], [9.413, 8.812, 7.946], [8.504, 1.493, 10.673], [8.795, 5.868, 6.454], [11.159, 9.047, 0.86], [0.676, 1.884, 6.452], [5.768, 9.722, 3.014], [4.819, 7.283, 2.098], [4.935, 3.696, 6.628], [3.76, 5.738, 8.74], [0.969, 3.54, 4.102], [11.385, 4.96, 2.385], [11.344, 1.281, 3.64], [8.466, 8.775, 1.084], [3.937, 10.888, 11.119], [0.403, 2.573, 9.064], [6.265, 6.827, 6.606], [0.656, 9.586, 3.623], [10.374, 9.072, 5.353]], "Si": [[7.365, 8.362, 11.557], [5.648, 8.352, 6.671], [3.914, 4.01, 5.471], [5.499, 6.185, 1.09], [5.513, 10.934, 11.379], [9.759, 1.737, 0.045], [6.39, 1.494, 4.221], [11.559, 4.799, 3.985], [7.647, 0.576, 9.674], [9.938, 8.097, 1.329], [9.155, 9.396, 9.441], [1.861, 2.648, 9.784], [7.525, 6.485, 5.62], [5.957, 11.272, 2.732], [2.862, 11.472, 10.029], [1.7, 10.592, 2.903], [10.704, 9.231, 3.796], [6.141, 4.505, 3.545], [9.546, 4.456, 6.216], [11.301, 2.532, 7.622], [2.065, 6.497, 5.258]]}}, "run_times": ["melt and quench on the learned potential PET-MAD-S 1.6 (with VASP's single points, to correct its pressure), 6 runs (96 to 100 atoms): 4,850 to 5,564 s each on 4 vCPUs (AMD EPYC, Intel Xeon).", "r²SCAN+rVV10 relaxation in VASP, 6 runs (96 to 100 atoms): 460 to 1,530 s each on 16 vCPUs (AMD EPYC, Intel Xeon).", "r²SCAN response to a field in VASP, 4 runs (96 to 100 atoms): 2,442 to 6,487 s each on 16 vCPUs (AMD EPYC).", "r²SCAN response to a field in VASP (again, by damped steps, as the Born charges had missed their sum rule), 3 runs (99 to 100 atoms): 1,893 to 5,997 s each on 16 vCPUs (AMD EPYC, Intel Xeon).", "r²SCAN+rVV10 force constants in VASP, 4 runs (96 to 100 atoms): 515 to 1,089 s each on 16 vCPUs (AMD EPYC).", "r²SCAN+rVV10 elastic constants in VASP, 6 runs (96 to 100 atoms): 871 to 1,275 s each on 16 vCPUs (AMD EPYC, Intel Xeon).", "HSE06 levels in VASP, 4 runs (96 to 100 atoms): 202 to 376 s each on 16 vCPUs (AMD EPYC, Intel Xeon).", "r²SCAN optical spectrum in VASP, 4 runs (96 to 100 atoms): 651 to 1,200 s each on 16 vCPUs (AMD EPYC)."]}